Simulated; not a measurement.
{"formula": "PbIF", "space_group": "P4/nmm", "property": "one free layer's structure and bands, and the energy to peel it off the crystal", "method": {"name": "r²SCAN+rVV10, with HSE06 for the gap that is marked so", "program": "dft", "known_error": "In our tests its exfoliation energies lay within the wide scatter of measurements for three crystals and 35% under the one measurement for a fourth, the gaps of 11 monolayers were on average a fifth narrower than tunnelling spectra give on a substrate (which itself narrows them), and the ionisation energies of three dichalcogenides were within 0.15 eV of the usual values on a substrate, so that with the narrow gaps their affinities came out 0.4 to 0.6 eV too large, while wide-gap BN's ionisation energy was 1.5 eV too small. Those tests were all without HSE06."}, "notes": ["The layer's other figures leave out spin–orbit coupling.", "The shortest contact between the crystal's layers is I–I.", "The layer was relaxed with about 14 Å of vacuum between its images, keeping its symmetry, and wasn't tested for distortions or unstable vibrations. Its cell is converged to about 0.3% by its stress, with any steps made between relaxations in fixed cells.", "The space group and the ground state are the bulk crystal's, as are the sizes of the errors in the later notes, though their warnings about the method hold for the layer too.", "The remaining notes are on the crystal's structure and ground state.", "Without spin–orbit coupling, the gap in r²SCAN+rVV10 of a halide of Tl or Pb is typically about 10% too narrow.", "With spin–orbit coupling a gap in r²SCAN+rVV10 is usually too narrow, so it needn't be nearer the real one than the gap without."], "caution": "Some of these results are doubtful; see the notes after them.", "values": {"exfoliation_energy_meV_per_Å2": 16.3, "exfoliation_energy_meV_per_atom": 48, "layer_band_gap_eV": 2.73, "layer_gap_is_direct": false, "layer_least_direct_gap_eV": 3.13, "layer_valence_top_at": "a point 0.3 of the way from Γ to M", "layer_conduction_bottom_at": "Γ", "layer_band_gap_hse06_eV": 3.2, "layer_band_gap_with_spin_orbit_eV": 2.23, "layer_ionisation_energy_eV": 6.86, "layer_electron_affinity_eV": 4.13, "layer_magnetic_order": "none", "layer_thickness_between_outermost_nuclei_Å": 6.11, "layer_strain_when_freed_percent": -0.9, "layer_spacing_in_the_crystal_Å": 8.91, "shortest_contact_between_layers_Å": 4.19}, "structure": {"free_layer": {"layer_group_in_its_standard_setting": "p4/nmm", "cell": {"a": 4.171, "b": 4.171, "gamma": 90.0}, "columns": ["element", "x", "y", "height_Å"], "atoms": [["Pb", 0.5, 0.5, -1.449], ["Pb", 0.0, 0.0, 1.449], ["I", 0.0, 0.0, -3.057], ["I", 0.5, 0.5, 3.057], ["F", 0.0, 0.5, 0.0], ["F", 0.5, 0.0, 0.0]], "relaxed_in": "r²SCAN+rVV10"}, "bulk_crystal": {"origin_choice": 2, "cell": {"a": 4.21, "c": 8.906}, "sites": [["Pb", "2c", 0.25, 0.25, 0.1607], ["I", "2c", 0.25, 0.25, 0.6654], ["F", "2a", 0.75, 0.25, 0]], "relaxed_in": "r²SCAN+rVV10", "starting_structure": "a measured one from the Crystallography Open Database"}}, "ground_state": {"method": "r²SCAN+rVV10", "program": "dft", "energy_above_hull_meV_per_atom": 0, "magnetic_order": "none"}, "notes_on_the_results": {"notes": ["Where the edges lie is less sure than the gap, since other valleys may come close.", "In HSE06, by the DFT code, at the same positions and without spin–orbit coupling, the layer's gap is 3.20 eV, indirect by 0.42 eV. The crystal's gap in HSE06 is 2.63 eV.", "In the DFT code's r²SCAN+rVV10, the layer's gap is 2.23 eV with spin–orbit coupling and 2.73 eV without."]}, "run_times": {"this_property": ["r²SCAN+rVV10 single point, 5 runs (6 atoms): from 6 s (25 k-points, cell with vacuum) to 12 s (36 k-points, cell with vacuum) on 4 vCPUs (AMD EPYC), summing to 48 s.", "r²SCAN+rVV10 relaxation in a fixed cell, 3 runs (6 atoms, 36 k-points, cell with vacuum): from 12 s (3 steps) to 13 s (4 steps) on 4 vCPUs (AMD EPYC), summing to 38 s.", "r²SCAN+rVV10 single point with band energies, 10 runs (6 atoms, cell with vacuum): from 7 s (32 k-points, bands at 17 k-points) to 15 s (32 k-points, bands at 33 k-points) on 4 vCPUs (AMD EPYC), summing to 1.9 min.", "HSE06 single point with band energies, 2 runs (6 atoms): 13 s (64 k-points, bands at 1 k-point) and 20 s (36 k-points, bands at 3 k-points) on 16 vCPUs (AMD EPYC).", "r²SCAN+rVV10+SOC single point with band energies, 2 runs (6 atoms, 25 k-points, cell with vacuum): 9 s (bands at 13 k-points) and 9 s (with a search for the band edges over many further k-points) on 16 vCPUs (AMD EPYC).", "Together these used 27 vCPU-minutes."]}}